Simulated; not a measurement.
{"step": "SiClI* → SiCl* + I*", "face": "TiSi(210)", "about": "Part of a network of reactions for the thermal atomic layer deposition of TiSi on itself. The slab was cut from the crystal at rev-vdW-DF2's lattice (a = 6.520, b = 3.632, c = 4.994 Å), and is 8.2 Å thick, with its lowest 56% of atoms held and Si outermost. In rev-vdW-DF2 it had the lowest surface energy of 38 endings of 9 low-index faces that aren't polar, each in its smallest cell, at chemical potentials midway between those of the film's equilibria with its two neighbouring solids. In rev-vdW-DF2's tests of this slab with Cl, CO and an adatom, a finer k-mesh than the energies' moved an energy of adsorption by up to 0.005 eV (0.3%), a wider cell (where the site was the same) by 0.006 eV (0.4%), and more held layers by 0.03 eV (1.6%), where the percentages are of those energies' mean size.", "method": "Plane-wave PAW DFT in our DFT code. rev-vdW-DF2 made the structures and vibrations, from starts that learned potentials proposed, and r²SCAN+rVV10, optB88-vdW and RPBE are single points on those structures. optB88-vdW is close kin to rev-vdW-DF2, so their agreement shows little, and RPBE has no dispersion, so it binds large fragments too weakly. A star marks what is adsorbed. Each fragment is alone in its cell on a clean face, where a film that grows is crowded and rough. Energies are electronic, with no zero-point energy unless they say so. The slab is Ti32Si32, with its lowest 36 atoms held, in a cell of 0.97 nm² by 25 Å, with a dipole correction. Its k-mesh is 2×2 shifted for structures and 3×3 shifted for energies, which are extrapolated from a Gaussian smearing of 0.2 eV. Each energy had a search for lower electronic states. rev-vdW-DF2's also tested for a magnet, and the other methods have spin only where it found one. Wavenumbers are with the slab held still, so by the reduced mass the stretch of a bond to one of its atoms is too low, by up to about half where that atom is much the lighter. Reactants and products are each at their lowest found, and apart, from runs that aren't among those timed here. Atoms count as bonded within 1.22 times the sum of their covalent radii plus 0.1 Å, and hollows of different stacking aren't told apart.", "search": "The learned potential PET-MAD began 18 scans and 40 guesses with the bonds half made, and refined the lowest, which it also tried at 24 other places. Another learned potential climbed from 32 copies of the lowest tops. DFT tried 3 of the lowest paths, and a lower one may exist. Moves between sites and conformers are taken to be faster than the step. One calculator jumped between all these structures, which is the likely cause of any warning on its trajectory's energy.", "known_errors": ["Against 15 barriers of small molecules on Ru, Rh, Ir and NiAl, derived from measurements (three are those of functionals that match molecular beams, one of them RPBE), the mean absolute error was 0.41 eV (46% of the mean size) in rev-vdW-DF2, 0.50 (55%) in r²SCAN+rVV10, 0.35 (39%) in optB88-vdW and 0.16 (18%) in RPBE. On average rev-vdW-DF2 put the 7 from the gas 0.56 eV (77%) too low, the 5 splittings on the surface 0.29 eV (31%) too low and the 3 recombinations 0.28 eV (22%) too high. In rev-vdW-DF2, 29 differences between them of over 0.2 eV (0.87 on average) were 58% off, and 86% had the right sign. So rev-vdW-DF2 missed our pass mark (0.2 eV and 25%, with differences under 50% off and 85% right in sign). RPBE met it. Trends between faces are barely tested. No measured case had a halogen, a precursor or a large ligand, or was on Mo or a silicide.", "A random 162 steps were searched again on PET-MAD alone, about three times as hard and from another seed. In rev-vdW-DF2 its top was over 0.1 eV lower (about 14% of a typical barrier) in 24, and that much higher in 11. Only 10 of the lower ones were converged saddles that lead to the products, and those were at most 0.5 eV lower.", "As a test of the program alone, VASP made r²SCAN+rVV10 single points on the same structures for 1099 steps of smaller fragments without spin. Its barriers differed from our DFT code's by a mean 0.004 eV (0.6% of their mean size), and by at most 0.03."], "outcome": "The top is a saddle that was converged on DFT's forces, with a negative curvature along its mode. DFT relaxations from its two sides gave the structures before and after it. Those could stop at 0.05 eV/Å, so either may be a shelf and no true minimum.", "top_above_the_reactants_eV": {"rev-vdW-DF2": 0.12, "r²SCAN+rVV10": 0.17, "optB88-vdW": 0.09, "RPBE": 0.15, "range": "0.08 eV, 60% of their mean size (0.08 eV without RPBE)"}, "reaction_energy_eV": {"rev-vdW-DF2": 0.09, "r²SCAN+rVV10": 0.12, "optB88-vdW": 0.08, "RPBE": 0.14, "range": "0.06 eV, 56% of their mean size (0.04 eV without RPBE)", "signs": "agree"}, "rates": {"about": "By transition-state theory, at kT/h over the highest in free energy of the top and the two sides, with no tunnelling, diffusion or count of equivalent paths. Where two fragments meet, a constant is per site, and is to be multiplied by both coverages. The adsorbate's atoms vibrate harmonically on a rigid slab, with imaginary modes and those under 50 cm⁻¹ raised to that, which understates the entropy of what is loosely bound.", "°C": [200, 300, 400], "forward": {"rev-vdW-DF2_zero_point_change_to_the_top_eV": -0.01, "rev-vdW-DF2_prefactor_over_the_top_at_300_°C_per_s": "3.4e+12", "log10_rate_constant_per_s": {"rev-vdW-DF2": [11.3, 11.5, 11.7], "r²SCAN+rVV10": [10.8, 11.1, 11.3], "optB88-vdW": [11.7, 11.8, 11.9], "RPBE": [11.0, 11.3, 11.5], "range": [0.9, 0.7, 0.6], "range_without_RPBE": [0.9, 0.7, 0.6]}}, "backward": {"rev-vdW-DF2_zero_point_change_to_the_top_eV": -0.01, "rev-vdW-DF2_prefactor_over_the_top_at_300_°C_per_s": "3.8e+12", "log10_rate_constant_per_s": {"rev-vdW-DF2": [12.3, 12.4, 12.4], "r²SCAN+rVV10": [12.1, 12.2, 12.3], "optB88-vdW": [12.6, 12.6, 12.6], "RPBE": [12.6, 12.6, 12.6], "range": [0.5, 0.4, 0.3], "range_without_RPBE": [0.5, 0.4, 0.3]}}}, "in_rev-vdW-DF2": {"apart": {"SiClI*": "Cl to 1 Ti; Si to 1 Si and 2 Ti; I to 1 Ti", "I*": "I to 2 Ti", "SiCl*": "Si to 1 Si and 2 Ti; Cl to 1 Ti"}, "along_the_path": {"before": {"eV_against_the_top_on_the_structures_mesh": -0.12, "parting_Si2–I3_Å": 2.67, "bonded": "Cl to 1 Ti; Si to 1 Si and 2 Ti; I to 1 Ti"}, "top": {"eV_against_the_top_on_the_structures_mesh": 0.0, "parting_Si2–I3_Å": 3.36, "bonded": "Cl to 1 Ti; Si to 1 Si and 2 Ti; I to 1 Ti"}, "after": {"eV_against_the_top_on_the_structures_mesh": -0.09, "parting_Si2–I3_Å": 4.5, "bonded": "Cl to 1 Ti; Si to 1 Si and 2 Ti; I to 1 Ti"}}, "at_the_top": {"bonds_to_the_slab_Å": {"Cl1–Ti(s)": [2.48], "Si2–Ti(s)": [2.5, 2.93], "Si2–Si(s)": [2.82], "I3–Ti(s)": [2.72]}, "own_bonds_Å": {"Cl1–Si2": 2.21}, "bader_charge_e": -0.76, "bader_charges_e": {"Cl1": -0.7, "Si2": 0.4, "I3": -0.46}, "work_function_eV": {"clean": 4.59, "with_it": 4.92}, "d_band_centre_of_the_bonded_atoms_when_clean_eV": 1.03, "largest_move_of_a_slab_atom_Å": 0.24, "wavenumbers_cm-1": "82i 31 38 89 115 121 163 204 377", "structure_Å": "Cl1 0.00 0.00 2.17; Si2 2.04 -0.56 1.51; I3 1.95 -3.76 2.52; Ti(s) -0.04 0.49 -0.27; Ti(s) 2.84 -0.77 -0.85; Si(s) 2.15 1.83 0.01; Ti(s) 2.23 -3.92 -0.18"}}, "run_times": ["a search for a fragment's poses with the learned potential PET-MAD (67 atoms): 334 s on 16 vCPUs (Intel Xeon).", "a search for a step's saddles with the learned potential PET-MAD (67 atoms): 258 s on 16 vCPUs (AMD EPYC).", "rev-vdW-DF2 search for a saddle and its ends in our DFT code, with the learned potential PET-MAD choosing the steps, 2 runs (67 atoms): 166 to 356 s each on 16 vCPUs (AMD EPYC, Intel Xeon).", "rev-vdW-DF2 relaxation of a slab in our DFT code (64 atoms): 52 s on 16 vCPUs (Intel Xeon).", "rev-vdW-DF2 single point on a slab in our DFT code, with a search for lower electronic states, 3 runs (64 to 67 atoms): 60 to 227 s each on 16 vCPUs (AMD EPYC, Intel Xeon).", "r²SCAN+rVV10 single point on a slab in our DFT code, with a search for lower electronic states, 2 runs (64 to 67 atoms): 230 to 346 s each on 16 vCPUs (Intel Xeon).", "optB88-vdW single point on a slab in our DFT code, with a search for lower electronic states, 2 runs (64 to 67 atoms): 39 to 72 s each on 16 vCPUs (AMD EPYC, Intel Xeon).", "RPBE single point on a slab in our DFT code, with a search for lower electronic states, 2 runs (64 to 67 atoms): 26 to 32 s each on 16 vCPUs (AMD EPYC, Intel Xeon).", "searches for saddles and their ends with a learned potential, and not DFT (67 atoms): 12 s on one shared H100.", "rev-vdW-DF2 force constants of an adsorbate by finite differences in our DFT code (67 atoms): 429 s on 16 vCPUs (Intel Xeon)."]}